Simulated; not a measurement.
{"formula": "Cu3Ti2Nb2O12", "space_group": "C2/m", "property": "Bader charges", "method": {"name": "r²SCAN+U (U = 3 eV on Cu and 1.4 eV on Ti), with Bader's analysis of the density", "program": "our DFT code", "known_error": "In our tests on over 100 crystals, our DFT code's and VASP's mean charges of an element differed by 0.01 e in the median, and by about 0.3 e at most, in perchlorates, where our DFT code's match a calculation with all the electrons."}, "notes": ["A Bader charge is not an oxidation state: in a salt it's usually smaller, and in an alloy it also counts how the atoms share the space.", "Our own script averages the atoms' charges, and gives any maximum of the density on a bond between two like atoms of a non-metal or metalloid to those atoms.", "The remaining notes are on the crystal's structure and ground state.", "In our tests on ten oxides and oxychlorides of divalent Cu, the gap in r²SCAN with a U missed measured ones by 0.4 eV on average, and was from 1.0 too narrow to 0.4 too wide.", "r²SCAN+U can choose the wrong magnetic order, or give one to a crystal that really has none."], "structure": {"cell": {"a": 10.475, "b": 7.45, "c": 7.443, "beta": 134.69}, "sites": [["Cu", "2a", 0, 0, 0], ["Cu", "2b", 0, 0.5, 0], ["Cu", "2c", 0, 0, 0.5], ["Ti", "4e", 0.25, 0.25, 0], ["Nb", "4f", 0.25, 0.25, 0.5], ["O", "4i", 0.3148, 0, 0.0028], ["O", "4i", 0.3195, 0, 0.6303], ["O", "8j", 0.0002, 0.1886, 0.6831], ["O", "8j", 0.1887, 0.183, 0.1883]], "relaxed_in": "r²SCAN+U (U = 3 eV on Cu and 1.4 eV on Ti)", "starting_structure": "a calculated one from the Materials Project"}, "values": {"mean_charges_e": {"Cu": 1.24, "Ti": 2.43, "Nb": 2.91, "O": -1.2}, "mean_basin_volumes_Å3": {"Cu": 9.3, "Ti": 6.9, "Nb": 8.8, "O": 12.1}}, "ground_state": {"method": "r²SCAN+U", "program": "our DFT code", "energy_above_hull_meV_per_atom": 25, "magnetic_order": "antiferromagnetic"}, "run_times": {"this_property": ["Our DFT code, r²SCAN+U single point with Bader charges (38 atoms, 96 k-points, spin-polarised): 63 s on 16 vCPUs (AMD EPYC)."]}}